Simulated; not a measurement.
{"fragment": "Al(CH3)2", "formula": "AlC2H6", "covered_by": "CH3O*, 12 in the cell, or 8.6 a nm²", "face": "Al₃Ta(110)", "about": "Part of a network of reactions for the thermal atomic layer deposition of Al3Ta on itself. The slab was cut from the crystal at rev-vdW-DF2's lattice (a = 3.846, c = 8.550 Å), and is 8.1 Å thick, with its lowest 57% of atoms held and Al outermost. In rev-vdW-DF2 it had the lowest surface energy of 23 endings of 9 low-index faces that aren't polar, each in its smallest cell, at chemical potentials midway between those of the film's equilibria with its two neighbouring solids. In rev-vdW-DF2's tests of this slab with Cl, CO and an adatom, a finer k-mesh than the energies' moved an energy of adsorption by up to 0.01 eV (0.7%), a wider cell (where the site was the same) by 0.01 eV (0.6%), and more held layers by 0.04 eV (2.3%), where the percentages are of those energies' mean size.", "method": "Plane-wave PAW DFT in our DFT code. rev-vdW-DF2 made the structures and vibrations, from starts that learned potentials proposed, and r²SCAN+rVV10, optB88-vdW and RPBE are single points on those structures. optB88-vdW is close kin to rev-vdW-DF2, so their agreement shows little. RPBE has no dispersion, so it binds large fragments too weakly, to the slab and to each other. A star marks what is adsorbed. Energies are electronic, with no zero-point energy unless they say so. PET-MAD ran with D3 dispersion. The slab is Al66Ta18, with its lowest 48 atoms held, in a cell of 1.40 nm² by 27.5 Å, with a dipole correction. Its k-mesh is 2×2 shifted for structures and 3×3 for energies, which are extrapolated from a Gaussian smearing of 0.2 eV. Each energy had a search for lower electronic states. rev-vdW-DF2's also tested for a magnet, and the other methods have spin only where it found one. In a bond or a structure the slab's atoms are marked (s) and the layer's (l), and z is from the slab's highest atom under the layer alone. Atoms count as bonded within 1.22 times the sum of their covalent radii plus 0.1 Å, and hollows of different stacking aren't told apart. Wavenumbers are with the slab held still, so by the reduced mass the stretch of a bond to one of its atoms is too low, by up to about half where that atom is much the lighter. The layer is held still too, so the stretch of a heavy atom's bond to one of its light atoms can be several times too low. The layer's copies are spectators, and whatever the equation names is added to them. Every structure has that same count, which stay whole on the slab but are arranged anew, and its energy is taken against the layer alone, as its own search arranged it, which needn't be the lowest way. What is added can squeeze the spectators into the rest of a small cell, which can cost more than on a wide face at this coverage. Only a metal atom that is added, bare or in a complex, may bond to spectators, and not if one of its ligands is their like. Any other bond to one counts as another species, and so as another step. Whether such a layer would form, or last at a process's temperature, isn't tested here.", "the_layer_alone_in_rev-vdW-DF2": {"copies_by_their_bonds": {"O to 2 Al": 12}}, "known_errors": ["Against 9 binding energies of H, O and small molecules on Ru, Rh and Ir, derived from measurements, the mean absolute error was 0.33 eV (29% of the mean size) in rev-vdW-DF2, 0.49 (43%) in r²SCAN+rVV10, 0.33 (29%) in optB88-vdW and 0.29 (25%) in RPBE. In rev-vdW-DF2, all of them were too strong. RPBE's error is mostly that of NH₃ and two alkanes, which it binds too weakly or not at all. In rev-vdW-DF2, 7 differences between them of over 0.2 eV (0.61 on average) were 25% off, and 100% had the right sign. So rev-vdW-DF2 missed our pass mark (0.2 eV and 25%, with differences under 50% off and 85% right in sign). Trends between faces are barely tested. No measured case had a halogen, a precursor or a large ligand, or was on Mo or a compound.", "In all 26 whole reactions that were checked against tabulated enthalpies (of metal halides, carbonyls and RuO₄), all four methods put the way from the gaseous precursor to the film too far uphill, by a mean 1.6 to 1.9 eV a molecule (47% to 57% of the mean size). Their spread doesn't show this error, and how it's shared among the steps is unknown.", "That check is of clean faces. Among spectators only two values were checked, water's binding among O on Ru and CO's barrier to burning among O on Rh (with 0.44 of a layer, against the measured 0.5), and the mean absolute error was 0.18 eV (20% of the mean size) in rev-vdW-DF2, 0.33 (37%) in r²SCAN+rVV10, 0.18 (21%) in optB88-vdW and 0.27 (30%) in RPBE. These are too few for a pass.", "A lower arrangement may exist. A fragment that is no step's reactant has seldom had such a start.", "Of 161 random states and tops on covered faces, a search twice as long from another seed found one lower by over 0.1 eV for 29 (18%), by 1.12 eV at most, and only a higher one for 25. It found one for 1 of the 2 that had none.", "In 14 random cases with no spin in the narrower cells, VASP's r²SCAN+rVV10 gave the saddles' heights over their two ends within 0.008 eV of this program's on average (1.0% of their mean size), and 0.04 eV at worst."], "search": "The learned potential PET-MAD relaxed 68 starts, and then 48 changes to the lowest. Some were set aside, as it broke up (5 starts); one of the slab's atoms left its site (4 starts); a spectator rose out of contact with the slab (2 starts). Another learned potential relaxed the lowest again. DFT relaxed 5 of the proposed structures.", "reaction": "Al(solid) + 2 CH4(g) → Al(CH3)2* + H2(g)", "its_energy_eV": {"covered": {"rev-vdW-DF2": 0.93, "r²SCAN+rVV10": 1.15, "optB88-vdW": 0.42, "RPBE": 1.55, "range": "1.13 eV, 112% of their mean size (0.73 eV without RPBE)", "signs": "agree"}, "clean": {"rev-vdW-DF2": 0.68, "r²SCAN+rVV10": 0.72, "optB88-vdW": 0.55, "RPBE": 1.28}}, "rise_from_the_clean_face_eV": {"rev-vdW-DF2": 0.25, "r²SCAN+rVV10": 0.42, "optB88-vdW": -0.13, "RPBE": 0.27, "range": "0.55 eV, 206% of their mean size (0.55 eV without RPBE)", "signs": "differ"}, "in_rev-vdW-DF2": {"bonded": "no bond to the slab; Al to a spectator's O (×2)", "bonded_on_the_clean_face": "Al to 4 Al and 1 Ta", "bonds_to_the_slab_Å": "none, and the nearest contact is 3.56 Å", "own_bonds_Å": {"Al1–C2": 2.0, "C2–H3": 1.1, "C2–H4": 1.1, "C2–H5": 1.1, "Al1–C6": 1.99, "C6–H7": 1.1, "C6–H8": 1.11, "C6–H9": 1.1}, "bader_charge_e": 0.88, "bader_charges_e": {"Al1": 2.4, "C2": -0.67, "H3": -0.03, "H4": -0.03, "H5": -0.03, "C6": -0.67, "H7": -0.03, "H8": -0.04, "H9": -0.02}, "work_function_eV": {"the_layer_alone": 2.62, "with_it": 2.87}, "wavenumbers_cm-1": "106 133 157 182 191 212 271 296 389 553 570 603 646 673 704 1178 1193 1408 1412 1417 1427 2907 2918 2959 2964 3029 3035", "to_the_nearest_spectators_Å": ["Al1–O(l) 1.87", "Al1–O(l) 1.87", "H5–H(l) 2.06"], "structure_Å": "Al1 0.00 0.00 3.01; C2 -1.44 -0.38 4.35; H3 -1.38 -1.43 4.67; H4 -1.23 0.22 5.26; H5 -2.48 -0.19 4.08; C6 1.63 0.38 4.09; H7 1.95 -0.48 4.70; H8 1.35 1.17 4.81; H9 2.51 0.75 3.55; O(l) 0.16 -1.49 1.90; O(l) -0.32 1.54 2.01; H(l) -3.18 0.52 2.27"}, "notes": ["Al(CH3)2* is bound differently on the clean face (Al to 4 Al and 1 Ta), so the two faces' values are of unlike states."], "notes_on_the_results": {"doubts": ["Al(CH3)2*, with the layer, moves an atom of the slab by about 1.41 Å, so it doesn't simply lie on the face as that was cut.", "In rev-vdW-DF2 1 of 5 starts of Al(CH3)2* didn't stay as they were. The lowest of those moved an atom of the surface by 1.9 Å, 0.97 eV above the given state."]}, "run_times": ["a search for a fragment's layers with the learned potential PET-MAD (194 atoms): 5,577 s on 16 vCPUs (Intel Xeon).", "anneals by molecular dynamics, and relaxations with a learned potential, and not DFT (144 atoms): 123 s on one shared H100.", "relaxations with a learned potential, and not DFT, 2 runs (144 to 153 atoms): 2 to 3 s each on one shared H100.", "rev-vdW-DF2 relaxation of a slab in our DFT code, 10 runs (144 to 153 atoms): 118 to 379 s each on 16 vCPUs (AMD EPYC, Intel Xeon).", "rev-vdW-DF2 single point on a slab in our DFT code, with a search for lower electronic states, 4 runs (144 to 153 atoms): 54 to 681 s each on 16 vCPUs (AMD EPYC, Intel Xeon).", "a search for a fragment's poses with the learned potential PET-MAD (93 atoms): 493 s on 16 vCPUs (Intel Xeon).", "a search for a fragment's poses among spectators with the learned potential PET-MAD (153 atoms): 958 s on 16 vCPUs (AMD EPYC).", "r²SCAN+rVV10 single point on a slab in our DFT code, with a search for lower electronic states, 2 runs (144 to 153 atoms): 168 to 189 s each on 16 vCPUs (AMD EPYC).", "optB88-vdW single point on a slab in our DFT code, with a search for lower electronic states, 2 runs (144 to 153 atoms): 106 to 183 s each on 16 vCPUs (Intel Xeon).", "RPBE single point on a slab in our DFT code, with a search for lower electronic states, 2 runs (144 to 153 atoms): 50 to 87 s each on 16 vCPUs (AMD EPYC, Intel Xeon).", "rev-vdW-DF2 force constants of an adsorbate by finite differences in our DFT code, 2 runs (153 atoms): 513 to 866 s each on 16 vCPUs (AMD EPYC, Intel Xeon)."]}